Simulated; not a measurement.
{"stack_from_the_bottom_up": "W-terminated WC(0001) | Rh(111)", "subject": "The electrical resistance and the adhesion of a clean, sharp join of two conductors, as at the floor of a via in a chip's wiring.", "series": ["Sharp joins with W-terminated WC(0001) (what changes is the other conductor, and with it the match of the lattices)", "Sharp joins with Rh(111) (what changes is the other conductor, and with it the match of the lattices)"], "method": {"structure": "Plane-wave PAW r²SCAN in our DFT code, at 0 K, with a smooth cutoff centred on 450 eV and no spin–orbit coupling. The slab has 168 atoms and 98 Å², with vacuum beyond it and a dipole correction. Its crystals share one plane lattice, at which each bulk was relaxed along the normal. Each lead's outer planes keep that bulk's spacing, and the upper ones move as one block. The rest was relaxed with 8 k-points in the plane and 0.2 eV of Gaussian smearing, without spin.", "search": "The learned potentials PET-MAD-XS and PET-MAD proposed forms, in 810 relaxations and short anneals. Those varied each crystal's translation and twin, and the number of each lead's atoms at its face (by whole formula units), which come from or go to its bulk. The first, independent searches ended 0.00 and 0.01 J/m² over PET-MAD's lowest, and others went on from their forms, so a lower one may well exist. r²SCAN relaxed 7 forms, and the lowest that kept both leads' crystals whole is given, whose start PET-MAD had put 0.01 J/m² over its own. The faces, their terminations and orientation, and the repeat were chosen, and not searched. The interfaces were kept sharp, so mixing and reaction weren't tried.", "resistance": "Landauer transmission at zero bias between two semi-infinite perfect crystals, from plane-wave PAW DFT in our DFT code, in r²SCAN, PBEsol, LAK (the meta-GGA of Lebeda, Aschebrock and Kümmel) and PBEsol+SOC (with spin–orbit coupling), all on one structure. The junction's potential comes from a slab of 352 atoms, with about 15 Å or more of each crystal, k-points that span 57 Å or more, Fermi–Dirac occupations at 300 K and no search for lower electronic states. Each crystal's potential comes from a bulk run of its own. The plane waves fade out smoothly around 450 eV in r²SCAN, 390 eV in PBEsol, 570 eV in LAK and 390 eV in PBEsol+SOC. The conductance per area, G, is averaged over the electrons' energies at 300 K, with the atoms at rest, and is summed over 52 inequivalent k-points in r²SCAN, on a fixed mesh of 10×10. With G₁ and G₂ the perfect crystals' ballistic conductances, the specific resistance is 1/G − (1/G₁ + 1/G₂)/2, a formula that takes the arriving electrons' directions to be randomised. 1 fΩ m² is 10⁻¹⁵ Ω m².", "adhesion": "The work of adhesion parts two materials. A bare lead is left with a perfect, pure face, for which any atoms come from or go to its bulk. Each half keeps the stack's plane lattice, and was shaken and relaxed by r²SCAN, with no search for reconstructions. The energies are single points with 16 k-points and 0.15 eV of smearing, extrapolated to none, each with a search for lower electronic states, which tries other magnetic orders in r²SCAN only. PBEsol and RPBE use r²SCAN's structures, scaled evenly to their own mean volume of the two leads."}, "checks_and_errors": {"resistance": "This method missed its lab check. On sharp joins of 27 pairs of elemental metals, the main method differed from the resistances measured in cold, mostly sputtered multilayers by a factor of 1.8 on average, with 16 too high, and several off by over threefold. A magnet counted by a quarter of the sum of its two spins' resistances. Without the 4 pairs that mix most in those samples the mean factor was 1.6. Where two pairs' measurements differ by over 75%, it ordered them rightly 83% of the time. Through a layer of h-BN it was many orders of magnitude under the one measurement, whose transferred sheet may not have been in clean contact. We found no usable measurement for a conducting liner, a residue or a compound's join. As a second code, SIESTA with TBtrans repeated 88 of our smaller junctions in PBEsol, on the same structures and by the same formula. Of those, 53 had a liner or residue, and 81 were drawn at random. It gave no result on 2 more. It hadn't finished 2 more. Our DFT code's whole resistance differed from SIESTA's by a median 1.9%, and by at most 17%.", "adhesion": "Works of adhesion missed our lab check, on 12 similar pairs, nearly all with Cu. Clean cells at 0 K differed from the measurements, most of which were made hot, by 99% of their size on average (10 too high).", "our_tests_of_these_stacks": "In 12 stacks, longer leads with refined k-points moved the resistance by under 4%, but by 9% through graphene. In eight, denser k-points moved the work by under 1%. Relaxing 4 Å more of each lead moved the work by up to 3%, and the resistance by up to 4% in six joins and by 5, 9 and 21% through three crystalline films. In 12 joins drawn at random, a search of twice the effort from another seed found a form over 0.01 J/m² lower once, by 0.02 J/m². Another orientation can change both values far more. ", "limits": "A real join is often rough, mixed or contaminated. A small repeat has no widely spaced misfit dislocations, and fixes the crystals' orientation and strain."}, "layers_in_r²SCAN": {"lower WC": {"crystal": "WC type", "surface_cells": 13, "principal_strains_in_the_plane_percent": [1.2, 1.2], "strain_along_the_normal_percent": -0.4}, "upper Rh": {"crystal": "fcc", "surface_cells": 16, "principal_strains_in_the_plane_percent": [-1.2, -1.2], "strain_along_the_normal_percent": 0.6, "least_angle_between_its_closest_rows_of_metal_atoms_and_those_of_the_crystal_below_deg": 14}, "atoms_added_to_the_lower_and_the_upper_lead's_perfect_face": [0, -3]}, "resistance": {"by_method": {"r²SCAN": {"specific_resistance_fOhm_m2": 5.42, "conductance_per_fOhm_m2": 0.1244, "perfect_crystal's_ballistic_conductance_per_fOhm_m2": {"lower WC": 0.209, "upper Rh": 2.24}, "percent_of_channels_reflected": {"lower WC": 40.5, "upper Rh": 94.4}, "percent_that_must_reflect_for_want_of_a_channel_at_the_same_wavevector_of_this_cell": {"lower WC": 0.0, "upper Rh": 91.0}, "change_in_the_resistance_on_every_other_k_point_percent": -2.8}, "PBEsol": {"specific_resistance_fOhm_m2": 4.59, "conductance_per_fOhm_m2": 0.1432, "perfect_crystal's_ballistic_conductance_per_fOhm_m2": {"lower WC": 0.231, "upper Rh": 2.23}, "percent_of_channels_reflected": {"lower WC": 37.9, "upper Rh": 93.6}, "percent_that_must_reflect_for_want_of_a_channel_at_the_same_wavevector_of_this_cell": {"lower WC": 0.0, "upper Rh": 90.0}, "change_in_the_resistance_on_every_other_k_point_percent": 2.5}, "LAK": {"specific_resistance_fOhm_m2": 7.21, "conductance_per_fOhm_m2": 0.09657, "perfect_crystal's_ballistic_conductance_per_fOhm_m2": {"lower WC": 0.171, "upper Rh": 2.26}, "percent_of_channels_reflected": {"lower WC": 43.5, "upper Rh": 95.7}, "percent_that_must_reflect_for_want_of_a_channel_at_the_same_wavevector_of_this_cell": {"lower WC": 0.0, "upper Rh": 92.0}, "program's_estimate_of_the_k_sum's_error_in_the_conductance_percent": 0.6}, "PBEsol+SOC": {"specific_resistance_fOhm_m2": 5.05, "conductance_per_fOhm_m2": 0.1317, "perfect_crystal's_ballistic_conductance_per_fOhm_m2": {"lower WC": 0.216, "upper Rh": 2.19}, "percent_of_channels_reflected": {"lower WC": 39.1, "upper Rh": 94.0}, "percent_that_must_reflect_for_want_of_a_channel_at_the_same_wavevector_of_this_cell": {"lower WC": 0.0, "upper Rh": 90.0}, "change_in_the_resistance_on_every_other_k_point_percent": 3.0}}, "range_across_methods_as_percent_of_their_mean": 47.1, "what_it_adds_to_a_via_of_10_by_10_nm_in_r²SCAN_ohm": 54.2, "specific_resistance_if_the_join_scattered_every_electron_at_random_from_r²SCAN's_leads_fOhm_m2": 2.62}, "adhesion": {"lower WC | upper Rh": {"work_of_adhesion_J_m2": {"r²SCAN": 5.22, "PBEsol": 5.45, "RPBE": 4.54}, "work_functions_of_the_parted_faces_in_r²SCAN_eV": {"lower half": 5.1, "upper half": 5.18}}}, "with_copper_for_comparison": {"W-terminated WC(0001) | Cu(111)": {"specific_resistance_fOhm_m2": {"r²SCAN": 18.3, "PBEsol": 12.8, "LAK": 30.0, "PBEsol+SOC": 12.8}, "work_of_adhesion_J_m2": {"r²SCAN": 3.44, "PBEsol": 3.69, "RPBE": 2.77}}, "Cu(111) | Rh(111)": {"specific_resistance_fOhm_m2": {"r²SCAN": 0.422, "PBEsol": 0.427, "LAK": 0.418}, "work_of_adhesion_J_m2": {"r²SCAN": 3.27, "PBEsol": 3.48, "RPBE": 2.46}}}, "bonds_and_charges_in_r²SCAN": {"lower WC | upper Rh": {"spacing_of_the_two_first_layers_A": 2.05, "their_ranges_of_heights_A": [0.01, 0.06], "pairs_of_the_two_materials": {"C-Rh": {"shortest_A": 3.41}, "W-Rh": {"shortest_A": 2.61, "within_3.44_A": {"per_nm2": 39.9, "mean_A": 2.66}}}, "atoms_at_the_interface": {"lower WC": {"W": {"atoms": 13, "mean_bader_charge_e": 1.14, "mean_hirshfeld_moment_muB": 0.0}}, "upper Rh": {"Rh": {"atoms": 13, "mean_bader_charge_e": -0.36, "mean_hirshfeld_moment_muB": -0.04}}}}, "the leads' deeper relaxed planes": {"lower WC": {"C": {"atoms": 26, "mean_bader_charge_e": -1.48, "mean_hirshfeld_moment_muB": 0.0}, "W": {"atoms": 13, "mean_bader_charge_e": 1.48, "mean_hirshfeld_moment_muB": 0.0}}, "upper Rh": {"Rh": {"atoms": 32, "mean_bader_charge_e": -0.02, "mean_hirshfeld_moment_muB": -0.09}}}, "net_bader_charge_e_per_nm2": {"lower WC": 5.4, "upper Rh": -5.4}}, "notes": ["In LAK: a crystal has few channels. ", "The first transmission failed in PBEsol+SOC, and was run again with other settings. In r²SCAN, PBEsol and LAK the slab has about 15 Å of each crystal, k-points that span 57 Å and Fermi–Dirac occupations at 300 K. In PBEsol+SOC the slab has about 15 Å of each crystal, k-points that span 38 Å and Fermi–Dirac occupations at 300 K.", "r²SCAN found moments of up to 0.3 μB in the stack and 0.3 μB in the upper half, counting the slab's far faces. The other methods' single points lost them, so those moments may be an artefact of r²SCAN."], "structure": {"about": "The relaxed slab. Its first 39 atoms and its next 32 are perfect crystal, which the lower and the upper lead continue.", "cell_A": [[10.6258, 0.0, 0.0], [-5.3129, 9.2022, 0.0], [0.0, 0.0, 33.0]], "atoms_A": [["W", 4.904, 7.551, 9.324], ["W", 9.4, 1.18, 9.324], ["W", -2.043, 4.011, 9.324], ["W", -2.861, 6.843, 9.324], ["W", 1.635, 0.472, 9.324], ["W", 0.817, 3.303, 9.324], ["W", 0.0, 6.135, 9.324], ["W", -0.817, 8.966, 9.324], ["W", 3.678, 2.595, 9.324], ["W", 2.861, 5.427, 9.324], ["W", 2.043, 8.258, 9.324], ["W", 6.539, 1.888, 9.324], ["W", 5.722, 4.719, 9.324], ["C", 0.0, 0.0, 7.912], ["C", -0.817, 2.831, 7.912], ["C", -1.635, 5.663, 7.912], ["C", -2.452, 8.494, 7.912], ["C", 2.043, 2.124, 7.912], ["C", 1.226, 4.955, 7.912], ["C", 0.409, 7.786, 7.912], ["C", 4.904, 1.416, 7.912], ["C", 4.087, 4.247, 7.912], ["C", 3.269, 7.079, 7.912], ["C", 7.765, 0.708, 7.912], ["C", 6.948, 3.539, 7.912], ["C", 6.13, 6.371, 7.912], ["W", 4.904, 7.551, 6.5], ["W", 9.4, 1.18, 6.5], ["W", -2.043, 4.011, 6.5], ["W", -2.861, 6.843, 6.5], ["W", 1.635, 0.472, 6.5], ["W", 0.817, 3.303, 6.5], ["W", 0.0, 6.135, 6.5], ["W", -0.817, 8.966, 6.5], ["W", 3.678, 2.595, 6.5], ["W", 2.861, 5.427, 6.5], ["W", 2.043, 8.258, 6.5], ["W", 6.539, 1.888, 6.5], ["W", 5.722, 4.719, 6.5], ["Rh", 7.65, 4.934, 23.746], ["Rh", -0.319, 4.934, 23.746], ["Rh", 2.337, 4.934, 23.746], ["Rh", 4.994, 4.934, 23.746], ["Rh", 6.322, 2.633, 23.746], ["Rh", 8.978, 2.633, 23.746], ["Rh", 1.009, 2.633, 23.746], ["Rh", 3.666, 2.633, 23.746], ["Rh", 4.994, 0.333, 23.746], ["Rh", 7.65, 0.333, 23.746], ["Rh", 10.307, 0.333, 23.746], ["Rh", 2.337, 0.333, 23.746], ["Rh", -1.647, 7.234, 23.746], ["Rh", 1.009, 7.234, 23.746], ["Rh", 3.666, 7.234, 23.746], ["Rh", 6.322, 7.234, 23.746], ["Rh", 6.322, 4.167, 25.954], ["Rh", -1.647, 4.167, 25.954], ["Rh", 1.009, 4.167, 25.954], ["Rh", 3.666, 4.167, 25.954], ["Rh", 4.994, 1.866, 25.954], ["Rh", 7.65, 1.866, 25.954], ["Rh", -0.319, 1.866, 25.954], ["Rh", 2.337, 1.866, 25.954], ["Rh", -1.647, 8.768, 25.954], ["Rh", 1.009, 8.768, 25.954], ["Rh", 3.666, 8.768, 25.954], ["Rh", -4.304, 8.768, 25.954], ["Rh", -2.976, 6.468, 25.954], ["Rh", -0.319, 6.468, 25.954], ["Rh", 2.337, 6.468, 25.954], ["Rh", 4.994, 6.468, 25.954], ["W", 4.919, 7.546, 14.962], ["W", 9.396, 1.198, 14.963], ["W", -2.036, 4.017, 14.956], ["W", -2.864, 6.834, 14.956], ["W", 1.619, 0.486, 14.96], ["W", 0.825, 3.335, 14.965], ["W", -0.007, 6.142, 14.956], ["W", -0.847, 8.956, 14.964], ["W", 3.677, 2.594, 14.963], ["W", 2.883, 5.431, 14.961], ["W", 2.033, 8.249, 14.962], ["W", 6.533, 1.869, 14.96], ["W", 5.743, 4.698, 14.965], ["C", -0.006, 0.005, 13.567], ["C", -0.812, 2.84, 13.562], ["C", -1.635, 5.664, 13.553], ["C", -2.466, 8.495, 13.558], ["C", 2.04, 2.133, 13.561], ["C", 1.234, 4.967, 13.558], ["C", 0.4, 7.788, 13.562], ["C", 4.897, 1.408, 13.562], ["C", 4.097, 4.244, 13.561], ["C", 3.277, 7.081, 13.567], ["C", 7.764, 0.702, 13.568], ["C", 6.953, 3.528, 13.558], ["C", 6.134, 6.362, 13.561], ["W", 4.905, 7.551, 12.156], ["W", 9.399, 1.181, 12.157], ["W", -2.042, 4.01, 12.153], ["W", -2.863, 6.843, 12.153], ["W", 1.63, 0.476, 12.155], ["W", 0.82, 3.309, 12.155], ["W", 0.001, 6.137, 12.153], ["W", -0.823, 8.966, 12.155], ["W", 3.678, 2.595, 12.155], ["W", 2.867, 5.428, 12.155], ["W", 2.043, 8.258, 12.157], ["W", 6.537, 1.882, 12.155], ["W", 5.724, 4.714, 12.155], ["C", -0.001, 0.001, 10.734], ["C", -0.816, 2.831, 10.733], ["C", -1.635, 5.663, 10.731], ["C", -2.454, 8.495, 10.733], ["C", 2.043, 2.125, 10.733], ["C", 1.228, 4.957, 10.733], ["C", 0.409, 7.788, 10.733], ["C", 4.903, 1.415, 10.733], ["C", 4.088, 4.247, 10.733], ["C", 3.27, 7.079, 10.734], ["C", 7.765, 0.707, 10.734], ["C", 6.948, 3.537, 10.733], ["C", 6.129, 6.37, 10.733], ["Rh", 0.328, 7.823, 17.006], ["Rh", 3.307, 7.145, 17.021], ["Rh", -2.641, 8.448, 17.02], ["Rh", 1.28, 5.149, 17.017], ["Rh", 6.145, 6.277, 17.01], ["Rh", -1.637, 5.675, 17.027], ["Rh", -0.75, 2.906, 17.01], ["Rh", 4.11, 4.252, 16.971], ["Rh", 7.081, 3.405, 17.019], ["Rh", 7.801, 0.646, 17.024], ["Rh", 10.542, -0.005, 17.02], ["Rh", 2.014, 2.129, 16.969], ["Rh", 4.909, 1.385, 16.974], ["Rh", -0.302, 6.442, 19.309], ["Rh", 2.308, 6.425, 19.36], ["Rh", 4.951, 6.486, 19.362], ["Rh", -2.963, 6.492, 19.305], ["Rh", -1.673, 4.157, 19.308], ["Rh", 0.989, 4.09, 19.36], ["Rh", 3.633, 4.159, 19.454], ["Rh", 6.269, 4.221, 19.348], ["Rh", 7.629, 1.905, 19.356], ["Rh", -0.31, 1.815, 19.367], ["Rh", 2.364, 1.847, 19.455], ["Rh", 4.999, 1.904, 19.451], ["Rh", 1.044, 8.798, 19.361], ["Rh", 3.666, 8.764, 19.31], ["Rh", -4.25, 8.767, 19.36], ["Rh", -1.573, 8.79, 19.357], ["Rh", -1.646, 5.7, 21.545], ["Rh", 0.998, 5.683, 21.559], ["Rh", 3.658, 5.707, 21.577], ["Rh", 6.326, 5.722, 21.556], ["Rh", 7.642, 3.418, 21.558], ["Rh", -0.338, 3.39, 21.559], ["Rh", 2.323, 3.391, 21.598], ["Rh", 4.994, 3.422, 21.596], ["Rh", 6.331, 1.107, 21.575], ["Rh", 8.974, 1.1, 21.555], ["Rh", 1.012, 1.089, 21.577], ["Rh", 3.685, 1.092, 21.596], ["Rh", -0.301, 7.988, 21.557], ["Rh", 2.34, 7.997, 21.554], ["Rh", 5.0, 8.005, 21.554], ["Rh", -2.952, 7.999, 21.559]]}, "run_times": ["r²SCAN relaxation of a bulk crystal, in our DFT code (2 atoms): 11 s on 16 vCPUs (Intel Xeon).", "r²SCAN relaxation of a bulk crystal, in our DFT code (1 atoms): 4 s on 8 vCPUs (AMD EPYC).", "r²SCAN relaxation of the bulk crystals on their common plane lattice, in our DFT code (2 atoms): 15 s on 16 vCPUs (AMD EPYC).", "search for the stack's forms with the learned potentials PET-MAD-XS and PET-MAD, 4 runs (168 atoms): 622 to 1,162 s each on 16 vCPUs (Intel Xeon).", "r²SCAN relaxation of the stack, in our DFT code, 7 runs (168 to 171 atoms): 34 to 60 s each on one H100.", "r²SCAN single point of a strained bulk crystal, in our DFT code (1 atoms): 16 s on 16 vCPUs (AMD EPYC).", "r²SCAN single point, in our DFT code (168 atoms): 172 s on one H100.", "r²SCAN relaxation of one of the parted halves, in our DFT code, 2 runs (80 to 91 atoms): 75 to 136 s each on 16 vCPUs (AMD EPYC, Intel Xeon).", "r²SCAN single point, in our DFT code, 2 runs (80 to 91 atoms): 1,206 to 2,693 s each on 16 vCPUs (AMD EPYC, Intel Xeon).", "PBEsol relaxation of a bulk crystal, in our DFT code (2 atoms): 26 s on 16 vCPUs (Intel Xeon).", "PBEsol relaxation of a bulk crystal, in our DFT code (1 atoms): 9 s on 8 vCPUs (AMD EPYC).", "PBEsol single point, in our DFT code (91 atoms): 719 s on 16 vCPUs (Intel Xeon).", "RPBE relaxation of a bulk crystal, in our DFT code (2 atoms): 12 s on 16 vCPUs (AMD EPYC).", "RPBE relaxation of a bulk crystal, in our DFT code (1 atoms): 6 s on 8 vCPUs (AMD EPYC).", "RPBE single point, in our DFT code (91 atoms): 1,029 s on 16 vCPUs (Intel Xeon).", "PBEsol single point, in our DFT code, 2 runs (80 to 168 atoms): 20 to 43 s each on one H100.", "RPBE single point, in our DFT code, 2 runs (80 to 168 atoms): 22 to 35 s each on one H100.", "PBEsol single point of a strained bulk crystal, in our DFT code (1 atoms): 92 s on 16 vCPUs (Intel Xeon).", "RPBE single point of a strained bulk crystal, in our DFT code (1 atoms): 25 s on 16 vCPUs (Intel Xeon).", "r²SCAN transmission in our DFT code (352 atoms): 260 s on one H100.", "PBEsol transmission in our DFT code (352 atoms): 218 s on one H100.", "LAK transmission in our DFT code, 2 runs (352 atoms): 440 to 1,635 s each on one H100.", "transmission in our DFT code, with no result as it ran out of memory, 3 runs: 38 to 237 s each on one H100.", "PBEsol+SOC transmission in our DFT code, in which at least one calculation stopped for want of memory, 3 runs: 3 to 5 s each on 32 vCPUs (AMD EPYC, AMD EPYC 9755, Intel Xeon).", "PBEsol+SOC transmission in our DFT code (352 atoms): 1,422 s on one H100."]}